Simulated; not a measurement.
{"formula": "DyPtAs", "space_group": "P6_3/mmc", "property": "phonon-limited electrical resistivity", "method": {"name": "Harmonic phonons and their coupling to the electrons by linear response in r²SCAN, without spin–orbit coupling, and then the Boltzmann equation, whose result our own script scales to the converged plasma energy", "program": "our DFT code", "known_error": "In our tests it gave 0.35 to 1.6 times the measured resistivities of 37 compounds, and typically 0.85 times, but no crystal in those tests has 4f moments."}, "notes": ["The mesh of phonons stands for a supercell 13 Å wide. The electrons' smearing of 0.4 eV, with which the phonons were calculated, can hide a weak charge-density wave. For the sums over the Fermi surface, the phonons and their coupling were interpolated onto a much denser mesh.", "The resistivity that is given without an axis is the inverse of the conductivity's mean over directions, the mean free path is a mean too, and the plasma energy a root mean square.", "The 4f moments of Dy, which would scatter the carriers too, are left out. Spin–orbit coupling is left out, which may matter with Pt.", "In our tests on 20 superconductors, λ in r²SCAN was typically 1.5 times the value inferred from experiment.", "The remaining notes are on the crystal's structure and ground state.", "Dy is calculated as trivalent, with its 4f electrons held in the core, so their moment and levels are left out. Its PAW file is pslibrary's, regenerated with an added f projector that was set by agreement with VASP.", "The ground state's values with spin–orbit coupling are our DFT code's without it, plus the changes that VASP finds in r²SCAN, since our DFT code can't add it with our PAW files that hold 4f electrons in the core."], "caution": "The crystal's structure or ground state is in some doubt; see the notes after the results.", "values": {"resistivity_300K_microohm_cm": 46, "resistivity_by_axis_300K_microohm_cm": {"a": 49, "c": 40}, "resistivity_rise_300K_percent_per_K": 0.35, "resistivity_77K_microohm_cm": 9.4, "resistivity_of_8nm_wire_along_best_of_three_axes_300K_microohm_cm": 54, "current_weighted_mean_free_path_300K_nm": 8.7, "drude_lifetime_300K_fs": 12, "electronic_thermal_conductivity_by_wiedemann_franz_300K_W_per_m_K": 16, "plasma_energy_eV": 3.0, "plasma_energy_by_axis_eV": {"a": 2.7, "c": 3.5}, "root_mean_square_fermi_speed_1e6_m_per_s": 0.56, "states_of_both_spins_at_fermi_level_per_eV_per_atom": 0.22, "electron_phonon_coupling_lambda": 0.33, "transport_electron_phonon_coupling": 0.35, "phonon_energy_below_which_half_of_the_transport_coupling_lies_meV": 9.9, "phonon_energy_below_which_half_of_the_resistivity_at_77K_lies_meV": 8.5}, "structure": {"cell": {"a": 4.265, "c": 15.238}, "sites": [["Dy", "2a", 0, 0, 0], ["Dy", "2b", 0, 0, 0.25], ["Pt", "4f", "1/3", "2/3", 0.1354], ["As", "4f", "1/3", "2/3", 0.6165]], "relaxed_in": "r²SCAN", "starting_structure": "a calculated one from the Materials Project"}, "ground_state": {"method": "r²SCAN", "program": "our DFT code", "energy_above_hull_meV_per_atom": 0, "magnetic_order_without_4f_moments": "none"}, "notes_on_the_results": {"notes": ["In μΩ cm, the resistivity is 1207 times the transport coupling, λ_tr, over the square of the plasma energy in eV, times 0.98 for how fully 300 K excites the phonons, and times 0.98 for the rest: the current favours the states that scatter least, and the bands change within kT of the Fermi level. The rise with temperature and the value at 77 K are by Ziman's formula, which at 77 K lay 10 to 80% above the full Boltzmann equation in our tests.", "The wire is a square one along c, the best of three directions at right angles, whose walls scatter every electron diffusely. Wires in other directions may differ: in our two tests on cubic metals, they gave up to 7% more in NiAl, and about twice as much in ReO₃.", "The mean free path isn't scaled to the converged plasma energy, and its convergence with the mesh for the Fermi surface wasn't checked. With an eighth of the points on the mesh for the Fermi surface, the resistivity comes out 3% higher, and changes by up to 5% along single directions, and the wire's differs by 4%. That is usually mostly the coarser mesh's own error, and no error bar. The full mesh's density of states is within 3% of the converged one. The phonons' own mesh wasn't refined. The phonons were calculated directly at none of the wavevectors that would double the primitive cell, so an instability there could be missed.", "The remaining notes are on the crystal's structure and ground state.", "Learned potentials relaxed some other structures of this formula and put them higher, and DFT didn't calculate them, so one may still be lower."]}, "run_times": {"this_property": ["Our DFT code, r²SCAN single point, 2 runs (12 atoms): 12 s (54 k-points) and 41 s (576 k-points) on 4 vCPUs (Intel Xeon).", "Our DFT code, r²SCAN relaxation (12 atoms, 243 k-points, 3 steps): 7 s on 16 vCPUs (Intel Xeon).", "Our DFT code, r²SCAN DFPT electron–phonon coupling with its ground state, Boltzmann resistivity and Eliashberg equations (12 atoms, 243 k-points, 9-point q-mesh, 4,608-point fine k- and q-mesh): 51 min on 60 vCPUs (Intel Xeon).", "Together these used 51 vCPU-hours."]}}